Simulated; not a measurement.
{"formula": "InGa5", "space_group": "P4/mmm", "property": "plasma frequency and Fermi velocity", "method": {"name": "r²SCAN", "program": "The DFT code and BoltzTraP2 26.3.1", "known_error": "In our tests on 28 metals, its plasma frequencies missed the measured ones by 13% in the median and were mostly too high, most of all in the magnets Fe and FeSn, at 1.7 and 2.6 times the measured."}, "notes": ["BoltzTraP2 interpolated the bands from 7440 irreducible k-points. The sums over the Fermi surface are at 300 K, without spin–orbit coupling. The plasma frequency is Drude's, unscreened. All electrons are taken to have one mean free path λ, which isn't calculated. Correlations that make electrons heavier are left out."], "structure": {"cell": {"a": 3.076, "c": 12.223}, "sites": [["In", "1a", 0, 0, 0], ["Ga", "1d", 0.5, 0.5, 0.5], ["Ga", "2g", 0, 0, 0.3424], ["Ga", "2h", 0.5, 0.5, 0.1881]], "relaxed_in": "r²SCAN", "starting_structure": "a calculated one from the Alexandria database"}, "values": {"plasma_frequency_eV": 10.88, "rms_fermi_velocity_1e5_m_per_s": 15.2, "resistivity_times_mean_free_path_1e-16_ohm_m2": 6.68, "lowest_plasma_frequency_eV": 9.98, "highest_plasma_frequency_eV": 11.3, "resistivity_times_mean_free_path_along_best_axis_1e-16_ohm_m2": 6.2, "resistivity_times_mean_free_path_along_worst_axis_1e-16_ohm_m2": 7.9}, "ground_state": {"method": "r²SCAN", "program": "dft", "energy_above_hull_meV_per_atom": 135, "magnetic_order": "none"}, "notes_on_the_results": {"notes": ["The plasma frequency is 11.30 eV in the ab plane and 9.98 along c, with a root mean square of 10.88. On their own k-mesh, these sums have 0.38 states per eV and atom at the Fermi level.", "The resistivity times λ is 6.20 × 10⁻¹⁶ Ω m² in the ab plane and 7.90 along c, with a harmonic mean of 6.68."]}, "run_times": {"this_property": ["r²SCAN single point with band energies, 2 runs (6 atoms, 392 k-points): 12 s (bands at 84 k-points) and 13 s (bands at 180 k-points) on 4 vCPUs.", "r²SCAN single point with band energies, 12 runs (6 atoms, 392 k-points): from 6 s (bands at 320 k-points) to 52 s (bands at 2,480 k-points) on 16 vCPUs, summing to 3.5 min.", "BoltzTraP2, band interpolation and Boltzmann transport, 5 runs (6 atoms, 8 bands): from 12 s (180 irreducible k-points) to 73 s (2,783 irreducible k-points) on 4 vCPUs (AMD EPYC), summing to 2.3 min.", "BoltzTraP2, band interpolation and Boltzmann transport (6 atoms, 8 bands, 7,440 irreducible k-points): 5.2 min on 32 vCPUs (AMD EPYC).", "Together these used 3.9 vCPU-hours."]}}